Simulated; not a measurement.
{"formula": "Mg7Si4O14(OH)2", "space_group": "C2", "property": "relaxed structure and ground state", "method": {"name": "r²SCAN", "program": "dft", "in_general": "The crystal is relaxed with density functional theory in a plane-wave PAW code, using r²SCAN, a meta-GGA functional, with spin. DFT starts from a learned potential's guess (PET-MAD or PET-OMat) where that lies near the starting structure, and from the starting structure too where the guess goes far. A few collinear magnetic orders are tried wherever a moment survives, and the relaxation keeps the starting symmetry unless such an order lowers it. All this is at 0 K, for perfectly ordered crystals, without zero-point energy, spin–orbit coupling, a Hubbard U or long-range dispersion forces.", "caveats": ["Real hydrous wadsleyite has its Mg vacancies mostly on one site, at random, with H on the O beside them. This is an ordered model of it."]}, "values": {"volume_Å3_per_atom": 9.3, "density_g_per_cm3": 3.33, "formation_energy_eV_per_atom": -2.84, "cohesive_energy_eV_per_atom": 5.63, "band_gap_eV": 5.36, "least_direct_gap_eV": 5.36, "magnetic_order": "none"}, "structure": {"cell": {"a": 10.192, "b": 11.598, "c": 5.668, "beta": 126.4}, "sites": [["Mg", "2a", 0, 0, 0], ["Mg", "2a", 0, 0.269, 0], ["Mg", "2b", 0, -0.0079, 0.5], ["Mg", "4c", 0.2211, 0.6344, 0.98], ["Mg", "4c", 0.2279, 0.3785, -0.0504], ["H", "4c", 0.0669, 0.1689, 0.4108], ["Si", "4c", 0.1371, 0.5054, 0.382], ["Si", "4c", 0.1341, 0.7612, 0.3888], ["O", "4c", 0.0106, 0.4004, 0.2515], ["O", "4c", 0.0044, 0.869, 0.2533], ["O", "4c", 0.0184, 0.1287, 0.7683], ["O", "4c", 0.0346, 0.6329, 0.2873], ["O", "4c", 0.2489, 0.5073, 0.2595], ["O", "4c", 0.2511, 0.509, 0.7432], ["O", "4c", 0.2414, 0.7544, 0.2642], ["O", "4c", 0.2475, 0.7599, 0.7493]], "relaxed_in": "r²SCAN", "starting_structure": "a guess, made by putting two H in place of one Mg in eight in wadsleyite from the Crystallography Open Database", "before_relaxation": {"space_group": "C2", "cell": {"a": 10.033, "b": 11.438, "c": 5.7, "beta": 124.62}, "sites": [["Mg", "2a", 0, 0, 0], ["Mg", "2a", 0, 0.245, 0], ["Mg", "2b", 0, 0, 0.5], ["Mg", "4c", 0.2203, 0.6225, 0.9703], ["Mg", "4c", 0.25, 0.3725, 0], ["H", "4c", 0.0591, 0.1629, 0.3849], ["Si", "4c", 0.1331, 0.4923, 0.3831], ["Si", "4c", 0.1331, 0.7527, 0.3831], ["O", "4c", 0.0054, 0.3827, 0.2554], ["O", "4c", 0.0054, 0.8623, 0.2554], ["O", "4c", 0.0331, 0.1225, 0.7831], ["O", "4c", 0.0331, 0.6225, 0.2831], ["O", "4c", 0.2425, 0.4951, 0.2538], ["O", "4c", 0.2425, 0.4951, 0.7312], ["O", "4c", 0.2425, 0.7499, 0.2538], ["O", "4c", 0.2425, 0.7499, 0.7312]]}}, "notes_on_the_results": {"notes": ["Relaxed Mg₇Si₄O₁₄(OH)₂: space group C2, 29 atoms in the primitive cell, 9.30 Å³ per atom, 3.33 g/cm³", "Neighbours: Mg1 and Mg3 have 6 O at 2.02 to 2.13 Å [MgO₆ octahedron, angles 83 to 98°]. Mg2, Mg4 and Mg5 have 6 O at 2.00 to 2.27 Å [MgO₆ octahedron, uneven bonds, angles 79 to 109°]. H has 1 O at 0.98 Å, and faces 1 O at 1.98 Å (O–H···O 169°). Si1 and Si2 have 4 O at 1.60 to 1.70 Å [SiO₄ tetrahedron, angles 103 to 113°]. O1 and O7 have 1 Si at 1.60 to 1.62 Å and 2 Mg at 2.00 to 2.05 Å. O2, O5, O6 and O8 have 1 Si at 1.64 to 1.65 Å and 3 Mg at 2.01 to 2.27 Å. O3 has 1 H at 0.98 Å and 4 Mg at 2.07 to 2.17 Å. O4 has 2 Si at 1.70 Å (122° apart) and 1 Mg at 2.10 Å. The shortest Mg–Mg distance is 2.81 Å, Si–Si 2.97 Å and Mg–Si 3.14 Å.", "DFT ends in this structure both from the starting structure and from a learned potential's guess.", "Formation energy: −2.840 eV per atom, from hcp Mg (space group P6_3/mmc), H₂ molecules, Si (space group Fd-3m) and O₂ molecules.", "Magnetism: no moments survive from a start with parallel spins.", "Band gap (r²SCAN): 5.36 eV, direct, at Γ."]}, "run_times": {"this_calculation": ["The learned potential PET-MAD, first guess at the structure, which DFT may not use (29 atoms): 25 s on 4 vCPUs (AMD EPYC).", "r²SCAN single point, 3 runs (29 atoms): from 9 s (36 k-points, spin-polarised) to 24 s (168 k-points) on 16 vCPUs, summing to 49 s.", "r²SCAN relaxation, 2 runs (29 atoms): 8 s (36 k-points, 4 steps) and 11 s (24 k-points, 6 steps) on 16 vCPUs (AMD EPYC).", "r²SCAN single point with band energies, 2 runs (29 atoms, 36 k-points): 16 s (bands at 23 k-points) and 24 s (bands at 65 k-points) on 16 vCPUs (AMD EPYC).", "Together these used 30 vCPU-minutes."]}}